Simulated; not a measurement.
{"formula": "C5H5N3O4", "space_group": "P2_1/c", "property": "refractive index and optical absorption", "method": {"name": "r²SCAN+rVV10 by independent particles, moved to HSE06's gap, without excitons, local fields, phonons or spin–orbit coupling", "program": "dft", "known_error": "In our tests on three crystals of molecules or rare-gas atoms the refractive index was 6 to 9% too high, partly because their relaxed cells are denser than the measured ones."}, "notes": ["Local fields, which are strong in a molecule or a molecular ion, would lower the index most along its bonds, and can halve the birefringence, though they hardly changed a carbonate's.", "The onsets rest on HSE06's gap, which is too narrow in such crystals, and leave out excitons, which lower a real edge and so take back much of that error, or reverse it. In our two tests, that gap lay 0.3 and 0.4 eV above the measured edge of absorption.", "The remaining notes are on the crystal's structure and ground state.", "In a crystal of molecules, the gap in r²SCAN+rVV10 was typically 35 to 45% narrower than by G₀W₀ in our tests."], "caution": "The crystal's structure or ground state is in some doubt; see the notes after the results.", "values": {"refractive_index_at_long_wavelengths": 1.81, "electronic_permittivity": 3.29, "refractive_index_at_589_nm": 1.88, "refractive_index_at_589_nm_by_polarisation": {"along b": 1.76, "at 21° from a": 1.8, "at 13° from c": 2.06}, "birefringence_at_long_wavelengths": 0.28, "birefringence_at_589_nm": 0.304, "abbe_number": 16, "onset_of_direct_absorption_at_1_per_μm_eV": 4.02, "onset_above_band_gap_eV": 0.05, "onset_of_direct_absorption_at_10_per_μm_eV": 4.06, "direct_absorption_at_589_nm_per_μm": 0, "efficiency_of_an_ideal_solar_cell_0.5_μm_thick_by_direct_absorption_percent": 0.0}, "structure": {"cell": {"a": 5.016, "b": 10.805, "c": 11.433, "beta": 97.72}, "sites": [["C", "4e", -0.0095, 0.0548, 0.327], ["C", "4e", 0.2121, 0.5358, 0.3776], ["C", "4e", 0.1804, 0.1697, 0.1701], ["C", "4e", 0.3736, 0.1849, 0.378], ["C", "4e", 0.3769, 0.219, 0.2631], ["H", "4e", 0.1275, 0.0447, 0.9166], ["H", "4e", 0.2704, 0.6044, 0.4456], ["H", "4e", 0.1894, 0.0816, 0.4945], ["H", "4e", 0.3835, 0.5078, 0.3353], ["H", "4e", 0.5174, 0.2195, 0.4491], ["O", "4e", 0.1767, 0.0157, 0.6408], ["O", "4e", 0.1664, 0.1896, 0.0648], ["O", "4e", 0.272, 0.6517, 0.6754], ["O", "4e", 0.3773, 0.6789, 0.8633], ["N", "4e", -0.0106, 0.0908, 0.2118], ["N", "4e", 0.1912, 0.1057, 0.4074], ["N", "4e", 0.4135, 0.6989, 0.7609]], "relaxed_in": "r²SCAN+rVV10", "starting_structure": "a measured one from the Crystallography Open Database"}, "ground_state": {"method": "r²SCAN+rVV10", "program": "dft", "energy_above_hull_meV_per_atom": 341, "magnetic_order": "none"}, "notes_on_the_results": {"notes": ["Every transition is moved up by 0.90 eV, which makes the least direct gap 4.02 eV, as in HSE06. The band gap in HSE06 is 3.97 eV, and without phonons nothing is absorbed between the two.", "The transition across r²SCAN+rVV10's least direct gap, at Γ, is weak: its Kane energy 2|p|²/m is 0.58 eV, as a mean over polarisations. That is summed over the 2 transitions within about 0.03 eV of the lowest. The first transition at that point whose mean Kane energy is 1 eV or more lies 0.15 eV higher. But absorption is strong just above that gap, so the transition across the least direct gap doesn't describe the edge.", "The polarisations' onsets lie close together: their spread, from where one reaches 1 per μm to where all do, is 0.04 eV.", "Up to 11 eV, the mean ε₂, smoothed by 0.1 eV, has 5 peaks, of which the lowest in energy and the most prominent are 6.7 at 4.3 eV, 5.7 at 5.6 eV, 2.4 at 7.0 eV and 1.6 at 8.2 eV.", "The remaining notes are on the crystal's structure and ground state.", "The crystal's relaxation moved far from the starting structure.", "Its volume ends 9% smaller and its cell's a ends 13% shorter than in the measured structure from which it began. The calculation leaves out thermal and zero-point expansion."]}, "run_times": {"this_property": ["HSE06 single point with band energies (68 atoms, 12 k-points, bands at 7 k-points): 44 s on 32 vCPUs (Intel Xeon).", "r²SCAN+rVV10 single point with independent-particle optics (68 atoms, 45 k-points, 283 bands, k·p interpolation between the k-points): 36 s on 16 vCPUs (AMD EPYC).", "r²SCAN+rVV10 single point with independent-particle optics (68 atoms, 45 k-points, 1 k-point for the optics, 93 empty bands): 61 s on 16 vCPUs (Intel Xeon).", "Together these used 49 vCPU-minutes."]}}